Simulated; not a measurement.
{"stack_from_the_bottom_up": "W(110) | about 3 F atoms per nm² | W(110)", "subject": "The electrical resistance and the adhesion of a join that holds foreign atoms, such as an etch, a precursor or the air leaves, as at the floor of a via in a chip's wiring.", "series": ["Conductors on both sides of about 3 F atoms per nm² (what changes is the conductor)", "F between two crystals of W(110) (what changes is its amount)", "About 3 foreign atoms per nm² between two crystals of W(110) (what changes is their element)"], "method": {"structure": "Plane-wave PAW r²SCAN in our DFT code, at 0 K, with a smooth cutoff centred on 570 eV and no spin–orbit coupling. The slab has 81 atoms and 57 Å², with vacuum beyond it and a dipole correction. Its crystals share one plane lattice, at which each bulk was relaxed along the normal. Each lead's outer planes keep that bulk's spacing, and the upper ones move as one block. The rest was relaxed with 14 k-points in the plane and 0.2 eV of Gaussian smearing, without spin.", "search": "The learned potentials PET-MAD-XS and PET-MAD proposed forms, in 990 relaxations and short anneals. Those varied each crystal's translation and twin, the foreign atoms' places, and the number of each lead's atoms at its face (by whole formula units), which come from or go to its bulk. 2 of 4 independent searches ended within 0.01 J/m² of PET-MAD's lowest. r²SCAN relaxed 8 forms, and the lowest that kept both leads' crystals whole is given, whose start PET-MAD had put 0.08 J/m² over its own. The faces, their orientation and the repeat were chosen, and the foreign atoms were kept at the join and from forming a gas's molecules, so their loss wasn't tried.", "resistance": "Landauer transmission at zero bias between two semi-infinite perfect crystals, from plane-wave PAW DFT in our DFT code, in r²SCAN, PBEsol, LAK (the meta-GGA of Lebeda, Aschebrock and Kümmel) and PBEsol+SOC (with spin–orbit coupling), all on one structure. The junction's potential comes from a slab of 161 atoms, with about 15 Å or more of each crystal, k-points that span 38 Å or more, a Gaussian smearing of 0.1 eV and no search for lower electronic states. Each crystal's potential comes from a bulk run of its own. The plane waves fade out smoothly around 570 eV in r²SCAN, 510 eV in PBEsol, 570 eV in LAK and 510 eV in PBEsol+SOC. The conductance per area, G, is averaged over the electrons' energies at 300 K, with the atoms at rest, and is summed over 100 inequivalent k-points in r²SCAN, on a fixed mesh of 14×14. With G₁ and G₂ the perfect crystals' ballistic conductances, the specific resistance is 1/G − (1/G₁ + 1/G₂)/2, a formula that takes the arriving electrons' directions to be randomised. 1 fΩ m² is 10⁻¹⁵ Ω m².", "adhesion": "The work of separation is the least that was found for a cut at the join, with the foreign atoms free to take any place on either face, so a fast crack may need more. The leads' atoms only relax after each such move, though that can rebuild a face. None comes from or goes to the bulk on parting, so the faces keep any vacancies of the join. The potentials relaxed 751 partings, and r²SCAN their best 5. Those came from two independent searches, whose works agreed within 0.01 J/m². They tried other places for the foreign atoms only in cuts that ran among them or within about a plane of the nearest, though then from any depth, and only relaxed the other cuts. Each half keeps the stack's plane lattice, and was shaken and relaxed by r²SCAN, with no other search for reconstructions. The energies are single points with 30 k-points and 0.15 eV of smearing, extrapolated to none, each with a search for lower electronic states, which tries other magnetic orders in r²SCAN only. PBEsol and RPBE use r²SCAN's structures, scaled evenly to their own mean volume of the two leads."}, "checks_and_errors": {"resistance": "This method missed its lab check. On sharp joins of 27 pairs of elemental metals, the main method differed from the resistances measured in cold, mostly sputtered multilayers by a factor of 1.8 on average, with 16 too high, and several off by over threefold. A magnet counted by a quarter of the sum of its two spins' resistances. Without the 4 pairs that mix most in those samples the mean factor was 1.6. Where two pairs' measurements differ by over 75%, it ordered them rightly 83% of the time. Through a layer of h-BN it was many orders of magnitude under the one measurement, whose transferred sheet may not have been in clean contact. We found no usable measurement for a conducting liner, a residue or a compound's join. As a second code, SIESTA with TBtrans repeated 88 of our smaller junctions in PBEsol, on the same structures and by the same formula. Of those, 53 had a liner or residue, and 81 were drawn at random. It gave no result on 2 more. It hadn't finished 2 more. Our DFT code's whole resistance differed from SIESTA's by a median 1.9%, and by at most 17%.", "adhesion": "Works of adhesion missed our lab check, on 12 similar pairs, nearly all with Cu. Clean cells at 0 K differed from the measurements, most of which were made hot, by 99% of their size on average (10 too high).", "our_tests_of_these_stacks": "In 12 stacks, longer leads with refined k-points moved the resistance by under 4%, but by 9% through graphene. In eight, denser k-points moved the work by under 1%. The structure is far less sure. Nearly tied forms have differed twofold in resistance. In ten such joins a repeat of 1.6 to 2 times the area, with nearly the same amount, changed the resistance by a median 11% and by up to 33%. It changed the work by a median 11% and by up to 43%, except that the weakest join's doubled. Those changes include any misses of the searches. In 12 drawn at random, a search of twice the effort from another seed ended over 0.01 J/m² lower twice and higher twice, by up to 0.09 J/m² (about 4% of a typical work). ", "limits": "A join with foreign atoms is in the lowest form that was found with the conductors' faces free to rearrange, and not as a process would leave it. Leads of one conductor are aligned or twinned, so their clean join has no ordinary grain boundary and little or no resistance, whereas two conductors' has its own. The repeat is too small for wide islands. Semilocal functionals can make an oxide or a halide conduct too well."}, "layers_in_r²SCAN": {"lower W": {"crystal": "bcc", "surface_cells": 8, "principal_strains_in_the_plane_percent": [0.0, 0.0], "strain_along_the_normal_percent": 0.0}, "F": {"atoms": {"F": 2}, "atoms_per_nm2": 3.5, "range_of_their_heights_A": 1.57}, "upper W": {"crystal": "bcc", "surface_cells": 8, "principal_strains_in_the_plane_percent": [0.0, 0.0], "strain_along_the_normal_percent": 0.0, "least_angle_between_its_closest_rows_and_those_of_the_crystal_below_deg": 0}, "the_conductor's_atoms_at_the_join_beyond_two_perfect_faces": -1}, "resistance": {"by_method": {"r²SCAN": {"specific_resistance_fOhm_m2": 0.707, "conductance_per_fOhm_m2": 0.5114, "perfect_crystal's_ballistic_conductance_per_fOhm_m2": 0.801, "percent_of_channels_reflected": 36.2, "change_in_the_resistance_on_every_other_k_point_percent": 1.0}, "PBEsol": {"specific_resistance_fOhm_m2": 0.638, "conductance_per_fOhm_m2": 0.5677, "perfect_crystal's_ballistic_conductance_per_fOhm_m2": 0.89, "percent_of_channels_reflected": 36.2, "change_in_the_resistance_on_every_other_k_point_percent": 2.9}, "LAK": {"specific_resistance_fOhm_m2": 0.828, "conductance_per_fOhm_m2": 0.4426, "perfect_crystal's_ballistic_conductance_per_fOhm_m2": 0.699, "percent_of_channels_reflected": 36.7, "program's_estimate_of_the_k_sum's_error_in_the_conductance_percent": 0.9}, "PBEsol+SOC": {"specific_resistance_fOhm_m2": 0.802, "conductance_per_fOhm_m2": 0.4669, "perfect_crystal's_ballistic_conductance_per_fOhm_m2": 0.746, "percent_of_channels_reflected": 37.4, "change_in_the_resistance_on_every_other_k_point_percent": -2.7}}, "range_across_methods_as_percent_of_their_mean": 25.6, "what_it_adds_to_a_via_of_10_by_10_nm_in_r²SCAN_ohm": 7.07}, "adhesion": {"the weakest cut": {"work_of_separation_J_m2": {"r²SCAN": 4.67, "PBEsol": 4.8, "RPBE": 3.82}, "F_atoms_on_each_half": {"lower": 2, "upper": 0}, "outer_layers_of_each_relaxed_half_ending_at_its_face": {"lower": "8 W / 7 W / 2 F", "upper": "8 W / 8 W"}, "work_functions_of_the_parted_faces_in_r²SCAN_eV": {"lower half": 4.76, "upper half": 4.86}}}, "other_low_forms": [{"r²SCAN_energy_over_the_given_form_J_m2": 0.003, "r²SCAN_specific_resistance_fOhm_m2": 0.677}, {"r²SCAN_energy_over_the_given_form_J_m2": 0.085, "r²SCAN_specific_resistance_fOhm_m2": 0.802}], "with_copper_for_comparison": {"Cu(111) | about 3 F atoms per nm² | Cu(111)": {"specific_resistance_fOhm_m2": {"r²SCAN": 0.25, "PBEsol": 0.247, "LAK": 0.255}, "work_of_separation_J_m2": {"r²SCAN": 2.35, "PBEsol": 2.46, "RPBE": 1.5}, "notes": ["On parting, 1 Cu of the leads moved by over 1 Å (up to 2.6), and the work includes whatever that rebuilding gains."]}}, "bonds_and_charges_in_r²SCAN": {"F": {"its_atoms": {"F": {"atoms": 2, "mean_bader_charge_e": -0.78}}, "their_neighbours": {"F-F": {"shortest_A": 2.23}, "F-W": {"shortest_A": 2.13, "within_2.42_A": {"for_each_atom": 5.0, "mean_A": 2.3}}}, "the_leads'_atoms_within_its_range_of_heights": {"W": {"atoms": 7, "mean_bader_charge_e": 0.07}}, "the_leads'_atoms_that_it_touches_beyond_that_range": {"W": {"atoms": 6, "mean_bader_charge_e": 0.11}}}, "the leads' deeper relaxed planes": {"lower W": {"W": {"atoms": 13, "mean_bader_charge_e": 0.02}}, "upper W": {"W": {"atoms": 16, "mean_bader_charge_e": 0.01}}}, "net_bader_charge_e_per_nm2": {"F": -2.8}}, "notes": ["From the bottom up, the repeat's layers of atoms around the F are 8 W / 8 W / 1 F / 7 W / 1 F / 8 W / 8 W, with 2.2, 1.5, 0.8, 0.8, 1.5 and 2.2 Å between their mean heights. The plane there that the fewest bonds between the leads' atoms cross has 89% as many as in the lower crystal, counting a bond as fading from 2.83 to 3.16 Å.", "On parting, 1 W of the leads moved by over 1 Å (up to 2.9), and the work includes whatever that rebuilding gains."], "structure": {"about": "The relaxed slab. Its first 16 atoms and its next 16 are perfect crystal, which the lower and the upper lead continue.", "cell_A": [[7.7624, 0.0, 0.0], [2.5875, 7.3185, 0.0], [0.0, 0.0, 34.0]], "atoms_A": [["W", 5.175, 3.659, 8.741], ["W", 5.175, 6.404, 8.741], ["W", 2.587, 1.83, 8.741], ["W", 2.587, 4.574, 8.741], ["W", 0.0, 0.0, 8.741], ["W", 7.762, 2.744, 8.741], ["W", 7.762, 5.489, 8.741], ["W", 5.175, 0.915, 8.741], ["W", 6.469, 4.574, 6.5], ["W", 3.881, 0.0, 6.5], ["W", 3.881, 2.744, 6.5], ["W", 3.881, 5.489, 6.5], ["W", 1.294, 0.915, 6.5], ["W", 1.294, 3.659, 6.5], ["W", 9.056, 6.404, 6.5], ["W", 6.469, 1.83, 6.5], ["W", 3.866, 5.513, 24.461], ["W", 1.279, 0.939, 24.461], ["W", 9.041, 3.684, 24.461], ["W", 9.041, 6.428, 24.461], ["W", 6.454, 1.854, 24.461], ["W", 6.454, 4.599, 24.461], ["W", 3.866, 0.025, 24.461], ["W", 3.866, 2.769, 24.461], ["W", 2.572, 4.599, 26.702], ["W", 7.747, 0.025, 26.702], ["W", 7.747, 2.769, 26.702], ["W", 7.747, 5.513, 26.702], ["W", 5.16, 0.939, 26.702], ["W", 5.16, 3.684, 26.702], ["W", 5.16, 6.428, 26.702], ["W", 2.572, 1.854, 26.702], ["W", 1.286, 0.926, 15.484], ["W", 1.301, 3.682, 15.424], ["W", 9.091, 6.448, 15.483], ["W", 6.447, 1.831, 15.422], ["W", 3.892, 0.024, 15.545], ["W", 3.828, 2.725, 15.482], ["W", 3.856, 5.487, 15.545], ["W", 2.582, 1.814, 13.221], ["W", 2.601, 4.57, 13.248], ["W", 0.017, 0.0, 13.221], ["W", 7.775, 2.727, 13.195], ["W", 7.838, 5.472, 13.22], ["W", 5.176, 0.901, 13.247], ["W", 5.166, 3.583, 13.22], ["W", 5.147, 6.445, 13.169], ["W", 3.89, 2.742, 11.002], ["W", 3.885, 5.49, 10.987], ["W", 1.29, 0.919, 10.972], ["W", 1.304, 3.656, 10.977], ["W", 9.055, 6.394, 11.001], ["W", 6.47, 1.82, 10.976], ["W", 6.473, 4.567, 10.997], ["W", 3.88, -0.003, 10.987], ["W", 5.16, 0.952, 17.712], ["W", 5.085, 3.703, 17.735], ["W", 5.147, 6.447, 17.766], ["W", 2.557, 1.854, 17.74], ["W", 2.559, 4.601, 17.712], ["W", 7.752, 0.039, 17.739], ["W", 7.775, 2.729, 17.787], ["W", 7.754, 5.59, 17.737], ["W", 3.864, 0.035, 19.987], ["W", 3.869, 2.778, 19.964], ["W", 3.856, 5.518, 19.986], ["W", 1.281, 0.935, 19.992], ["W", 9.037, 3.681, 19.978], ["W", 9.03, 6.428, 19.963], ["W", 6.456, 1.856, 19.976], ["W", 6.448, 4.606, 19.964], ["W", 5.161, 6.426, 22.22], ["W", 2.573, 1.854, 22.22], ["W", 2.572, 4.599, 22.215], ["W", 7.747, 0.025, 22.22], ["W", 7.747, 2.769, 22.219], ["W", 7.745, 5.511, 22.214], ["W", 5.16, 0.94, 22.215], ["W", 5.163, 3.685, 22.213], ["F", 5.996, 5.238, 14.701], ["F", 6.904, 3.945, 16.27]]}, "run_times": ["r²SCAN relaxation of a bulk crystal, in our DFT code (1 atoms): 6 s on 8 vCPUs (AMD EPYC).", "r²SCAN relaxation of the bulk crystals on their common plane lattice, in our DFT code (1 atoms): 10 s on 16 vCPUs (AMD EPYC).", "search for the stack's forms with the learned potentials PET-MAD-XS and PET-MAD, 4 runs (81 atoms): 847 to 1,410 s each on 16 vCPUs (AMD EPYC, Intel Xeon).", "r²SCAN relaxation of the stack, in our DFT code, 8 runs (80 to 81 atoms): 16 to 26 s each on one H200.", "r²SCAN single point of a strained bulk crystal, in our DFT code (1 atoms): 22 s on 16 vCPUs (Intel Xeon).", "r²SCAN single point, in our DFT code, 4 runs (48 to 81 atoms): 32 to 50 s each on one H200.", "search for the weakest cut with the learned potentials PET-MAD-XS and PET-MAD, 2 runs (81 atoms): 211 to 222 s each on 16 vCPUs (AMD EPYC).", "r²SCAN relaxation of one of the parted halves, in our DFT code, 7 runs (40 to 49 atoms): 8 to 16 s each on one H200.", "r²SCAN relaxation of one of the parted halves, in our DFT code, 3 runs (32 to 33 atoms): 57 to 91 s each on 16 vCPUs (AMD EPYC).", "r²SCAN single point, in our DFT code (33 atoms): 588 s on 16 vCPUs (AMD EPYC).", "PBEsol relaxation of a bulk crystal, in our DFT code (1 atoms): 5 s on 8 vCPUs (AMD EPYC).", "PBEsol single point, in our DFT code (33 atoms): 244 s on 16 vCPUs (AMD EPYC).", "RPBE relaxation of a bulk crystal, in our DFT code (1 atoms): 5 s on 8 vCPUs (AMD EPYC).", "RPBE single point, in our DFT code (33 atoms): 244 s on 16 vCPUs (AMD EPYC).", "PBEsol single point, in our DFT code, 2 runs (48 to 81 atoms): 19 to 23 s each on one H200.", "RPBE single point, in our DFT code, 2 runs (48 to 81 atoms): 28 to 34 s each on one H200.", "r²SCAN transmission in our DFT code, 3 runs (161 atoms): 87 to 96 s each on one H200.", "PBEsol transmission in our DFT code (161 atoms): 76 s on one H200.", "LAK transmission in our DFT code, 2 runs (161 atoms): 99 to 347 s each on one H200.", "PBEsol+SOC transmission in our DFT code (161 atoms): 386 s on one H200."]}